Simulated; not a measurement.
{"subject": "A step of wet etching: the Si–H bond of Si(GeH₃)(SiH₃)(OH)–H, attacked in water by OH⁻, with 3 further water molecules", "context": "The cluster is a free molecule that stands for one site of SiGe, with no lattice to hold it. The etchant is met in TMAH, KOH and ammonia baths. Clusters and etchants are crossed systematically, so this needn't be a workable etch, and one step's rate isn't a film's etch rate.", "cluster_smiles": "O[Si:1]([SiH3])([GeH3])[H:2]", "etchant_smiles": "[OH-:3]", "numbered_atoms": "1 is the centre, 2 leaves it, and 3 or an atom like it attacks. Protons on N, O, S and halogens are free to move, so the names are of the starting forms.", "total_charge": -1, "method": {"search": "A learned potential (OrbMol-v2), with a correction for the solvent that we fitted to DFT, searched at random for the complexes, intermediates and saddles, with protons passing directly or by way of the other molecules. It kept only paths on which the named etchant breaks the named bond, though a water may bind the centre too, and which leave the cluster's other bonds whole. So an attack by another of the molecules, on another bond or on a capping group may be faster. Most of that search ran on a quicker network that we taught to copy the potential, which then refined the lowest. All structures are closed shells, so no path by way of radicals, or of the solid's own electrons and holes, was searched.", "structures_and_vibrations": "B3LYP-D4 in PySCF, in a C-PCM continuum of water with SMD's radii (but at least 2 Å for metals), then converged the lowest candidates, followed each saddle downhill to both its ends by relaxations in short steps, and gave the vibrations, by differences of its forces. Its basis is def2-SVP on H to F, and def2-TZVP on heavier atoms without the main groups' f functions, with diffuse functions on N, chalcogens and halogens. Every structure, vibration and energy here is from DFT or beyond. ", "energies": "Final energies are single points by PySCF, in the def2-TZVPD basis with density fitting, in SMD's continuum of water at 25 °C, with SMD18's radii for Br and I and at least 2 Å for each metal. Elements past Kr have def2's scalar-relativistic core potentials, and there is no other relativity, no spin–orbit coupling and no counterpoise correction. The second continuum is C-PCM, with 1.2 times the van der Waals radii (1.32 Å for H, and at least 2.4 Å for metals) and no surface tensions. The values in a vacuum are on the same structures. There most ions with two or more negative charges don't bind their last electrons, which only the basis holds in. CCSD(T) is a composite estimate of its basis limit in a vacuum, with ωB97M-V's solvation energy added: Hartree–Fock in quadruple zeta, MP2's correlation extrapolated from triple and quadruple zeta (both by PySCF), and Psi4's DLPNO-CCSD(T) less its local MP2 in triple zeta, with its normal cut-offs, but for a tight one on pairs and looser ones on triples. The bases are jun-cc-pV(n+d)Z for H, B to F and Al to Cl, cc-pwCVnZ for the d block, and aug-cc-pwCVnZ less its highest diffuse shell for the heavier p block, with core potentials from Cu on. The d block's outer cores and the heavier p block's d shells are correlated, and other cores are frozen. On 14 small reactions of ours, the local approximation was 0.014 eV (0.6% of their mean size) from canonical CCSD(T) on average, and at most 0.04 eV (3%), and bound every complex a little too weakly.", "charges_and_bond_orders": "Charges, Wiberg's bond orders (both in intrinsic atomic orbitals) and frontier levels are ωB97M-V's in SMD. Atoms are numbered by their lines in that point's own structure, and angles are in degrees.", "free_energies": "A free energy adds to each method's energy the zero-point and thermal terms of a rigid rotor and harmonic oscillator, with Grimme's free-rotor entropy for soft modes, at 1 mol/L. Each state is the lowest arrangement that was found for it, with no symmetry number or entropy of conformers, so values are for one bond. Changes of conformer and of hydrogen bonds, the moves of protons away from an intermediate's centre or within the reactants' and products' complexes, and a metal's uptake of water are all taken to be fast.", "barriers_and_rates": "The barrier is the largest rise in free energy along the path, from the separate reactants, their complex, or any intermediate that is reached before that rise's top. B3LYP-D4, with estimated thermal terms, judges which minima off the path are so reached. But where such a minimum seemed deep enough to raise the barrier, and its way in lay within about 30 kJ/mol of that top, ωB97M-V at 25 °C settles it for all methods. Every method's barrier is along the path that is lowest by ωB97M-V, which needn't be its own lowest. Rates are Eyring's, with no tunnelling or recrossing. The continuum is that of pure water at 25 °C at every temperature, which is a rough stand-in for a hot or concentrated bath, and its own entropy is counted in the energy. Bringing molecules together costs a gas's entropy here, so a barrier from the separate reactants probably grows too fast with temperature, by roughly 15 kJ/mol in 100 K, and these rates give no reliable activation energy."}, "known_errors": "These calculations missed their check against measurements, in every method. On 31 measured rates of molecules in water, ωB97M-V's barriers are 13 kJ/mol (17%) off on average, which is over a hundredfold in rate. It orders 49 of 53 clearly different pairs of molecules' rates rightly, but its differences are about as far off as the measured ones are large. Against 19 etch rates of Si, Ge and their compounds, each taken as one site's barrier, it's 27 kJ/mol (30%) off, and orders only 16 of 21 clear pairs rightly, so it doesn't predict selectivities. Its 22 activation energies are 30 kJ/mol (51%) too low on average. No molecule tested an oxidation, fluoride's attack on Si, or any bond of Si or Ge but Si–O, and nothing tested HfO₂, ZrO₂, a low-k film or any III–V compound but AlN. For Si–Si and Si–H bonds, ωB97M-V's barriers are 4 kJ/mol (5%) off on average against five etch rates of silicon, in baths with no oxidant. Water's own path also runs in such a bath, so a barrier above water's doesn't mean that this etchant slows the step. In our own tests, three new searches in place of the one, with an earlier and less thorough way of following them up, moved 102 barriers by 4 kJ/mol (6%) on average, 13 of them by over 10, and by at most 26. Converging and vibrating the structures again in a triple-zeta basis on every atom moved 21 smaller cases' barriers by 1.2 kJ/mol (1.4%) on average, and by at most 4. The forces leave out the grid's response. Adding it, on a finer grid, moved 34 structures' free energies by 0.3 kJ/mol on average (0.4% of a typical barrier), and by at most 3.", "separate_reactants": {"about": "The zero of every level is the cluster alone at 1 mol/L, and the etchant together with its waters at 1 mol/L, each in the continuum.", "cluster": {"centre": "Si2", "centre's_charge": 0.74, "centre's_neighbours": [{"atoms": "Si2–H6", "group": "H, which leaves", "length_ang": 1.485, "bond_order": 0.93, "charge": -0.14}, {"atoms": "Si2–O1", "group": "OH", "length_ang": 1.676, "bond_order": 0.74, "charge": -0.91, "hydrogen_bonds_accepted": 0, "angle_from_the_leaving_atom": 104}, {"atoms": "Si2–Si3", "group": "SiH₃", "length_ang": 2.354, "bond_order": 0.96, "charge": 0.35, "angle_from_the_leaving_atom": 109}, {"atoms": "Si2–Ge4", "group": "GeH₃", "length_ang": 2.399, "bond_order": 0.95, "charge": 0.18, "angle_from_the_leaving_atom": 109}], "highest_filled_eV": -9.177, "lowest_empty_eV": 0.84}, "etchant_with_its_waters": {"molecules": "OH⁻ + 3 H₂O", "highest_filled_eV": -9.85}}, "mechanism": "associative: the centre takes a new group, and the bond breaks afterwards", "lowest_path_found": [{"point": "the reactants' complex", "molecules": "GeSi₂H₇O⁻ + 4 H₂O", "free_energy_at_25_C_kJ_per_mol": {"ωB97M-V": -13.6, "PBE0-D3(BJ)": -15.2, "r²SCAN-D4": -18.5, "LC-ωPBE-D3(BJ)": -9.7, "ωB97M-V in C-PCM": -17.3}, "energy_without_thermal_terms_by_ωB97M-V_kJ_per_mol": -77.1, "centre": "Si2", "centre's_charge": 0.77, "centre's_neighbours": [{"atoms": "Si2–H5", "group": "H, which leaves", "length_ang": 1.5, "bond_order": 0.88, "charge": -0.19}, {"atoms": "Si2–O1", "group": "O", "length_ang": 1.618, "bond_order": 0.9, "charge": -1.02, "hydrogen_bonds_accepted": 3, "angle_from_the_leaving_atom": 113}, {"atoms": "Si2–Si3", "group": "SiH₃", "length_ang": 2.36, "bond_order": 0.94, "charge": 0.31, "angle_from_the_leaving_atom": 107}, {"atoms": "Si2–Ge4", "group": "GeH₃", "length_ang": 2.407, "bond_order": 0.92, "charge": 0.13, "angle_from_the_leaving_atom": 106}]}, {"point": "saddle 1", "what": "Between the two ends of its descents, Si2–O9 forms and H21 moves from O9 to O8.", "unstable_mode_per_cm": "676i", "that_mode_mostly_changes": ["O8–H21", "O9–H21"], "free_energy_at_25_C_kJ_per_mol": {"ωB97M-V": 34.8, "PBE0-D3(BJ)": 38.3, "r²SCAN-D4": 31.8, "LC-ωPBE-D3(BJ)": 39.6, "ωB97M-V in C-PCM": 30.4}, "energy_without_thermal_terms_by_ωB97M-V_kJ_per_mol": -22.8, "centre": "Si2", "centre's_charge": 0.74, "centre's_neighbours": [{"atoms": "Si2–H5", "group": "H, which leaves", "length_ang": 1.478, "bond_order": 0.93, "charge": -0.14}, {"atoms": "Si2–O1", "group": "OH", "length_ang": 1.705, "bond_order": 0.67, "charge": -0.93, "hydrogen_bonds_accepted": 0, "angle_from_the_leaving_atom": 100}, {"atoms": "Si2–Si3", "group": "SiH₃", "length_ang": 2.344, "bond_order": 0.96, "charge": 0.35, "angle_from_the_leaving_atom": 115}, {"atoms": "Si2–Ge4", "group": "GeH₃", "length_ang": 2.392, "bond_order": 0.95, "charge": 0.18, "angle_from_the_leaving_atom": 114}, {"atoms": "Si2–O9", "group": "OH₂", "length_ang": 2.59, "bond_order": 0.12, "charge": -0.82, "hydrogen_bonds_accepted": 1, "angle_from_the_leaving_atom": 73}], "other_changing_bonds": [{"atoms": "O8–H21", "length_ang": 1.266, "bond_order": 0.39}, {"atoms": "O9–H21", "length_ang": 1.166, "bond_order": 0.48}]}, {"point": "intermediate 1", "what": "an adduct", "molecules": "GeSi₂H₉O₂⁻ + 3 H₂O", "free_energy_at_25_C_kJ_per_mol": {"ωB97M-V": -1.3, "PBE0-D3(BJ)": 5.3, "r²SCAN-D4": 1.2, "LC-ωPBE-D3(BJ)": 13.3, "ωB97M-V in C-PCM": -9.3}, "energy_without_thermal_terms_by_ωB97M-V_kJ_per_mol": -72.9, "centre": "Si2", "centre's_charge": 0.98, "centre's_neighbours": [{"atoms": "Si2–H5", "group": "H, which leaves", "length_ang": 1.495, "bond_order": 0.85, "charge": -0.2}, {"atoms": "Si2–O1", "group": "OH", "length_ang": 1.71, "bond_order": 0.65, "charge": -0.88, "hydrogen_bonds_accepted": 1, "angle_from_the_leaving_atom": 122}, {"atoms": "Si2–Si3", "group": "SiH₃", "length_ang": 2.35, "bond_order": 0.92, "charge": 0.27, "angle_from_the_leaving_atom": 116}, {"atoms": "Si2–Ge4", "group": "GeH₃", "length_ang": 2.623, "bond_order": 0.65, "charge": -0.06, "angle_from_the_leaving_atom": 86}, {"atoms": "Si2–O7", "group": "OH", "length_ang": 1.789, "bond_order": 0.5, "charge": -0.92, "hydrogen_bonds_accepted": 1, "angle_from_the_leaving_atom": 95}]}, {"point": "saddle 2", "what": "Between the two ends of its descents, Si2–H5 breaks, H17 moves from O6 to O9 and H23 moves from O9 to H5.", "unstable_mode_per_cm": "929i", "that_mode_mostly_changes": ["H5–H23", "O9–H23"], "free_energy_at_25_C_kJ_per_mol": {"ωB97M-V": 36.9, "PBE0-D3(BJ)": 37.6, "r²SCAN-D4": 27.4, "LC-ωPBE-D3(BJ)": 45.1, "ωB97M-V in C-PCM": 27.4}, "energy_without_thermal_terms_by_ωB97M-V_kJ_per_mol": -18.6, "centre": "Si2", "centre's_charge": 1.09, "centre's_neighbours": [{"atoms": "Si2–H5", "group": "H, which leaves", "length_ang": 2.749, "bond_order": 0.06, "charge": -0.49}, {"atoms": "Si2–O1", "group": "OH", "length_ang": 1.665, "bond_order": 0.76, "charge": -0.93, "hydrogen_bonds_accepted": 0, "angle_from_the_leaving_atom": 171}, {"atoms": "Si2–Si3", "group": "SiH₃", "length_ang": 2.346, "bond_order": 0.94, "charge": 0.33, "angle_from_the_leaving_atom": 66}, {"atoms": "Si2–Ge4", "group": "GeH₃", "length_ang": 2.401, "bond_order": 0.9, "charge": 0.12, "angle_from_the_leaving_atom": 73}, {"atoms": "Si2–O6", "group": "OH", "length_ang": 1.669, "bond_order": 0.72, "charge": -0.91, "hydrogen_bonds_accepted": 1, "angle_from_the_leaving_atom": 83}], "other_changing_bonds": [{"atoms": "H5–H23", "length_ang": 1.125, "bond_order": 0.42}, {"atoms": "O9–H23", "length_ang": 1.146, "bond_order": 0.49}]}, {"point": "the products' complex", "molecules": "GeSi₂H₇O₂⁻ + H₂ + 3 H₂O", "free_energy_at_25_C_kJ_per_mol": {"ωB97M-V": -86.0, "PBE0-D3(BJ)": -77.2, "r²SCAN-D4": -91.8, "LC-ωPBE-D3(BJ)": -77.1, "ωB97M-V in C-PCM": -92.6}, "energy_without_thermal_terms_by_ωB97M-V_kJ_per_mol": -127.2, "centre": "Si2", "centre's_charge": 1.13, "centre's_neighbours": [{"atoms": "Si2–H5", "group": "H₂, which leaves", "length_ang": 3.895, "bond_order": 0, "charge": -0.0}, {"atoms": "Si2–O1", "group": "OH", "length_ang": 1.675, "bond_order": 0.71, "charge": -0.94, "hydrogen_bonds_accepted": 0}, {"atoms": "Si2–Si3", "group": "SiH₃", "length_ang": 2.361, "bond_order": 0.91, "charge": 0.3}, {"atoms": "Si2–Ge4", "group": "GeH₃", "length_ang": 2.416, "bond_order": 0.86, "charge": 0.09}, {"atoms": "Si2–O9", "group": "O", "length_ang": 1.602, "bond_order": 0.96, "charge": -1.07, "hydrogen_bonds_accepted": 2}], "imaginary_modes_counted_as_real_per_cm": ["22i"]}], "barrier": {"at_25_C_kJ_per_mol": {"ωB97M-V": 50.5, "PBE0-D3(BJ)": 53.5, "r²SCAN-D4": 50.3, "LC-ωPBE-D3(BJ)": 54.8, "ωB97M-V in C-PCM": 47.7}, "range_over_the_methods_kJ_per_mol": 7.1, "that_range_as_percent_of_ωB97M-V's_barrier": 14, "by_ωB97M-V_it_runs": "from the reactants' complex to saddle 2", "its_parts_by_ωB97M-V_kJ_per_mol": {"energy_in_a_vacuum": 65.1, "the_continuum": -6.5, "zero_point_energy": -15.6, "thermal_enthalpy": -3.7, "minus_T_times_entropy": 11.3}, "the_same_rise_by_the_structures'_B3LYP-D4_kJ_per_mol": 67.3}, "rates": [{"celsius": 25, "barrier_by_ωB97M-V_kJ_per_mol": 50.5, "log10_of_the_rate_per_second_with_1_mol_per_L_of_etchant": {"ωB97M-V": 3.9, "PBE0-D3(BJ)": 3.4, "r²SCAN-D4": 4.0, "LC-ωPBE-D3(BJ)": 3.2, "ωB97M-V in C-PCM": 4.4}, "log10_of_the_dilute_rate_constant_from_the_separate_reactants_by_ωB97M-V_L_per_mol_s": 6.3}, {"celsius": 80, "barrier_by_ωB97M-V_kJ_per_mol": 51.9, "log10_of_the_rate_per_second_with_1_mol_per_L_of_etchant": {"ωB97M-V": 5.2, "PBE0-D3(BJ)": 4.8, "r²SCAN-D4": 5.3, "LC-ωPBE-D3(BJ)": 4.6, "ωB97M-V in C-PCM": 5.7}}], "net_reaction": {"about": "That bond's reaction with the neutral reagent, between separate molecules in the continuum with no explicit water, each at 1 mol/L but for water, which is pure. Against eight measured equilibria, ωB97M-V's net reactions are 28 kJ/mol (109%) too favourable for the four in which HF replaces a borate's OH, and 6 (47%) off on average for the rest.", "smiles": "O + O[SiH]([SiH3])[GeH3] >> O[Si](O)([SiH3])[GeH3] + [H][H]", "free_energy_at_25_C_kJ_per_mol": {"ωB97M-V": -75.5, "PBE0-D3(BJ)": -66.7, "r²SCAN-D4": -78.7, "LC-ωPBE-D3(BJ)": -71.3, "CCSD(T)": -73.6, "ωB97M-V in C-PCM": -83.0}, "energy_without_thermal_terms_by_ωB97M-V_kJ_per_mol": -62.4}, "other_saddles_or_held_points": {"about": "These are the structures' own B3LYP-D4 energies, with no thermal terms, above the reactants' complex. None is on the paths above.", "list": [{"between": ["the products' complex", "an intermediate with the bond broken and a new group on the centre"], "is_a_saddle": true, "energy_kJ_per_mol": 55.3, "changing_bonds_ang": ["O–H 1.18", "H–H 1.07"]}, {"between": ["intermediate 1", "an intermediate with the bond broken and a new group on the centre"], "is_a_saddle": true, "energy_kJ_per_mol": 80.4, "changing_bonds_ang": ["Si–H 2.25"]}]}, "starts_in_the_search": 8879, "series": ["Si(SiH₃)(OH)R–H, in which what changes is the group R on the centre", "Si(GeH₃)(SiH₃)(OH)–H with each etchant"], "structures_ang": {"the separate cluster": ["O -0.870 0.251 2.010", "Si 0.245 -0.109 0.812", "Si 0.818 1.804 -0.434", "Ge -0.546 -1.853 -0.632", "H -1.740 0.580 1.734", "H 1.436 -0.590 1.557", "H 1.829 1.445 -1.465", "H 1.385 2.869 0.438", "H -0.383 2.350 -1.122", "H -1.833 -1.417 -1.363", "H -0.860 -3.142 0.160", "H 0.521 -2.188 -1.696"], "the reactants' complex": ["O -0.232 -0.330 0.353", "Si -0.939 0.452 -0.873", "Si -2.071 2.403 -0.181", "Ge 0.659 1.124 -2.543", "H -1.947 -0.394 -1.593", "O 2.387 -0.662 0.344", "O -0.390 0.735 2.778", "O -0.814 -2.827 0.938", "O 1.948 -3.361 1.011", "H 1.394 -0.502 0.321", "H -2.694 3.098 -1.344", "H -3.158 2.120 0.800", "H -1.138 3.369 0.464", "H 1.667 2.165 -1.997", "H 1.503 -0.069 -3.060", "H -0.011 1.766 -3.783", "H 2.677 -0.551 -0.573", "H 0.160 1.532 2.751", "H -0.318 0.347 1.857", "H -0.640 -1.859 0.721", "H -1.236 -2.818 1.810", "H 0.967 -3.289 1.032", "H 2.225 -2.449 0.768"], "saddle 1": ["O 0.692 2.554 -2.036", "Si 0.358 1.079 -1.248", "Si 2.337 -0.176 -1.212", "Ge -1.393 0.011 -2.478", "H -0.064 1.596 0.070", "O -0.925 0.443 3.675", "O -2.520 -0.157 1.406", "O 0.899 -0.914 2.380", "O -0.204 -0.981 0.216", "H -1.134 -0.062 4.474", "H 2.117 -1.566 -1.692", "H 2.931 -0.246 0.151", "H 3.375 0.429 -2.101", "H -1.062 -1.468 -2.782", "H -2.745 0.031 -1.731", "H -1.630 0.704 -3.846", "H -0.173 -0.071 3.224", "H -1.754 -0.501 0.881", "H -2.101 0.084 2.260", "H 1.742 -0.451 2.270", "H 0.362 -0.971 1.235", "H -0.113 -1.866 -0.164", "H 1.002 2.500 -2.952"], "intermediate 1": ["O 1.127 -1.200 -0.433", "Si -0.212 -0.579 -1.298", "Si -1.499 1.183 -0.425", "Ge 1.471 1.244 -2.146", "H -0.434 -0.902 -2.741", "O -1.599 -1.802 1.978", "O -1.200 -1.943 -0.692", "O 0.153 -0.002 3.231", "O 2.259 0.468 1.414", "H 0.920 -2.026 0.033", "H -0.753 1.887 0.657", "H -1.743 2.196 -1.494", "H -2.838 0.838 0.148", "H 0.965 2.135 -3.342", "H 2.035 2.354 -1.177", "H 2.818 0.689 -2.747", "H -2.499 -1.463 2.099", "H -1.486 -1.872 0.992", "H -2.063 -2.001 -1.126", "H -0.439 -0.620 2.746", "H 0.881 0.199 2.603", "H 2.232 1.350 1.010", "H 1.905 -0.129 0.710"], "saddle 2": ["O -1.041 1.647 0.910", "Si 0.214 0.784 0.238", "Si 1.995 2.295 0.024", "Ge 0.683 -1.097 1.655", "H 2.536 -0.372 -0.671", "O -0.373 0.250 -1.230", "O -3.131 -0.031 1.471", "O -2.707 -1.174 -0.987", "O 1.486 -1.032 -2.569", "H -1.833 1.112 1.174", "H 2.477 2.416 -1.376", "H 3.133 1.924 0.905", "H 1.572 3.671 0.441", "H 2.045 -0.964 2.375", "H -0.383 -1.266 2.775", "H 0.705 -2.433 0.877", "H 0.268 -0.277 -1.804", "H -3.075 -0.517 0.610", "H -2.806 -0.661 2.133", "H -1.880 -0.663 -1.170", "H -3.341 -0.879 -1.658", "H 1.384 -1.994 -2.495", "H 2.070 -0.738 -1.627"], "the products' complex": ["O 0.883 0.899 0.841", "Si 0.786 0.051 -0.600", "Si 1.724 1.531 -2.182", "Ge 2.203 -1.889 -0.350", "H -2.015 1.694 1.550", "O -2.487 1.454 -1.541", "O -0.257 -0.623 2.834", "O -2.007 -1.565 0.968", "O -0.699 -0.412 -0.987", "H 0.537 0.407 1.627", "H 1.758 0.909 -3.536", "H 3.126 1.911 -1.844", "H 0.943 2.797 -2.302", "H 1.706 -2.827 0.783", "H 3.676 -1.548 0.000", "H 2.268 -2.768 -1.626", "H -1.798 0.752 -1.328", "H 0.322 -1.359 3.085", "H -0.940 -1.027 2.237", "H -1.539 -1.126 0.183", "H -2.863 -1.118 1.036", "H -2.669 1.876 -0.689", "H -2.657 1.981 1.841"]}, "run_times": ["search by a learned potential (OrbMol-v2) plus a model of solvation, 4 runs (11 to 23 atoms): 18 to 1,476 s each on 16 vCPUs (AMD EPYC).", "convergence of saddles, with the descents to their ends, by B3LYP-D4 in C-PCM water, in PySCF, 4 runs (23 atoms): 331 to 757 s each on 8 vCPUs (Intel Xeon).", "relaxation of the lowest candidates by B3LYP-D4 in C-PCM water, in PySCF, 3 runs (23 atoms): 302 to 501 s each on 8 vCPUs (AMD EPYC, Intel Xeon).", "vibrations by B3LYP-D4 in C-PCM water, in PySCF, 6 runs (13 to 23 atoms): 114 to 568 s each on 16 vCPUs (AMD EPYC, Intel Xeon).", "def2-TZVPD single points in PySCF, in four functionals in SMD water, and in ωB97M-V also in C-PCM and a vacuum, 11 runs (2 to 23 atoms): 5 to 743 s each on 4 vCPUs (AMD EPYC, Intel Xeon).", "relaxation of the lowest candidates by B3LYP-D4 in C-PCM water, in PySCF, 5 runs (2 to 13 atoms): 12 to 178 s each on 4 vCPUs (AMD EPYC, Intel Xeon).", "vibrations by B3LYP-D4 in C-PCM water, in PySCF, 4 runs (2 to 12 atoms): 4 to 265 s each on 4 vCPUs (AMD EPYC).", "search by a learned potential (OrbMol-v2) plus a model of solvation, 2 runs (2 to 3 atoms): 10 to 13 s each on 4 vCPUs (AMD EPYC)."]}